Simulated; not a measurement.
{"formula": "Rb6MgO4", "space_group": "P6_3mc", "property": "electric field gradients and quadrupole couplings", "method": {"name": "r²SCAN", "program": "dft", "known_error": "In our tests on 74 crystals, 83 quadrupole couplings of various elements lay typically 10% from the measured ones, and within 25% four times in five, though small ones can be far off."}, "notes": ["The gradients are for atoms at rest. Vzz is the tensor's principal value of largest size. A coupling is the size of eQVzz/h, for the isotope's tabulated quadrupole moment Q (Stone, IAEA, INDC(NDS)-0833, 2021). A site's number counts its element's sites in the structure's order.", "The remaining notes are on the crystal's structure and ground state.", "The gap in r²SCAN is typically 20 to 30% too narrow, by our tests."], "values": {"sites": {"Rb1": {"Vzz_1e21_V_per_m2": 8.11, "asymmetry": 0.25, "isotope": "87Rb", "quadrupole_coupling_size_MHz": 26.2, "highest_NQR_line_MHz": 13.2}, "Rb2": {"Vzz_1e21_V_per_m2": -7.65, "asymmetry": 0.29, "isotope": "87Rb", "quadrupole_coupling_size_MHz": 24.7, "highest_NQR_line_MHz": 12.5}, "Mg": {"Vzz_1e21_V_per_m2": -0.28, "asymmetry": 0.0, "Vzz_axis": "along c (towards a neighbouring O)", "isotope": "25Mg", "quadrupole_coupling_size_MHz": 1.36, "highest_NQR_line_MHz": 0.408}, "O1": {"Vzz_1e21_V_per_m2": -0.69, "asymmetry": 0.0, "isotope": "17O", "quadrupole_coupling_size_MHz": 0.429, "highest_NQR_line_MHz": 0.129}, "O2": {"Vzz_1e21_V_per_m2": 1.67, "asymmetry": 0.02, "isotope": "17O", "quadrupole_coupling_size_MHz": 1.03, "highest_NQR_line_MHz": 0.31}}}, "structure": {"cell": {"a": 8.898, "c": 6.888}, "sites": [["Rb", "6c", 0.1436, 0.8564, 0], ["Rb", "6c", 0.4629, 0.5371, 0.3251], ["Mg", "2b", "1/3", "2/3", 0.7229], ["O", "2b", "1/3", "2/3", 0.0156], ["O", "6c", 0.2065, 0.7935, 0.627]], "relaxed_in": "r²SCAN", "starting_structure": "a calculated one from the Alexandria database"}, "ground_state": {"method": "r²SCAN", "program": "dft", "energy_above_hull_meV_per_atom": 0, "magnetic_order": "none"}, "run_times": {"this_property": ["r²SCAN single point with electric field gradients (22 atoms, 150 k-points): 60 s on 4 vCPUs (Intel Xeon)."]}}